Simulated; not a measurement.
{"formula": "In2GeS4", "space_group": "Pnma", "property": "point defect", "of": {"defect": "Sn on In's site", "site": ["In", "4c", 0.0711, 0.25, 0.0955]}, "method": {"name": "HSE06 supercell at one k-point, with the atoms held where r²SCAN left them after a search in PBEsol, and corrected for its size", "program": "VASP 6.6.1, with our DFT code for the band gap and the permittivities, and pydefect 0.10.1 for the correction"}, "notes": ["Charges from +1 to −1 were calculated, in a supercell of 84 atoms whose images lie 11.7 Å apart. There, at one mean-value k-point, away from Γ, VASP relaxed twelve defect structures with PBEsol, and then, with r²SCAN, the best at each charge that the defect held. A relaxation stops, often at its first step in the second functional, once it is predicted to gain under 4 meV more in the first or 8 meV in the second, and that gain is counted. One that runs out of steps may have up to 50 meV left. The size correction (after Kumagai and Oba) uses a static permittivity of 13 to 21 by axis. Of two sites it is on the one that is lowest at a charge of +1, by 0.22 eV in PBEsol. Its other charges were started only there, and on another site its levels may differ.", "Only the nearest neighbours are listed, so longer bonds may be left out."], "caution": "Some of these results are doubtful; see the notes after them.", "structure": {"cell": {"a": 12.707, "b": 3.891, "c": 12.839}, "sites": [["In", "4c", 0.0711, 0.25, 0.0955], ["In", "4c", 0.1247, 0.25, 0.6371], ["Ge", "4c", 0.3189, 0.25, 0.8662], ["S", "4c", 0.0889, 0.25, 0.4478], ["S", "4c", 0.265, 0.25, 0.1877], ["S", "4c", 0.3803, 0.25, 0.4741], ["S", "4c", 0.4673, 0.25, 0.7421]], "relaxed_in": "r²SCAN", "starting_structure": "a guess, made by putting other elements into another crystal's structure, and relaxing or resizing it with learned potentials"}, "values": {"host_band_gap_eV": 1.29, "stable_charges": [1, 0, -1], "transition_levels": [{"charges": "+1/0", "above_valence_band_eV": 0.94, "below_conduction_band_eV": 0.36}, {"charges": "0/-1", "above_valence_band_eV": 1.02, "below_conduction_band_eV": 0.27}]}, "ground_state": {"method": "r²SCAN", "program": "our DFT code", "energy_above_hull_meV_per_atom": 43, "magnetic_order": "none"}, "notes_on_the_results": {"notes": ["VASP then ran HSE06 on four of the defect's structures and on the perfect cell, with the atoms held. Those are the states that were stable in r²SCAN or might become so, and the hybrid hasn't tested any other charge. The valence-band top is the perfect cell's highest level, moved by r²SCAN's step from its k-point to the true top, and the gap of 1.3 eV is HSE06's by our DFT code.", "As the Fermi level rises through the gap, the defect's charge goes from +1 to 0, then −1. (+1/0) lies 0.94 eV above the valence-band top and 0.36 eV below the conduction-band bottom. (0/−1) lies 1.02 eV above the valence-band top and 0.27 eV below the conduction-band bottom.", "Counting from the valence-band top, the study from r²SCAN's energies, in the same gap, has (+1/0) at 0.76 eV; (0/−1) unsettled at 1.23 eV. That study's energy at a charge of 0 isn't plain r²SCAN's, whose self-interaction tends to spread a carrier. The trapped electron's energy is taken from its orbital, as calculated in the same structure without that carrier. Not all of that study's levels are settled.", "At a charge of +1, it has 6 S at 2.51 to 2.70 Å, where In had 6 S at 2.57 to 2.75 Å. At a charge of 0, with one unpaired electron and 38% of the atoms' spin on one Sn, it has 6 S at 2.60 to 2.85 Å, where In had 6 S at 2.57 to 2.75 Å. At a charge of −1, it has 6 S at 2.74 to 2.95 Å, where In had 6 S at 2.57 to 2.75 Å.", "With self-interaction taken out, the study in r²SCAN traps an electron 0.53 eV from the conduction-band bottom, at a charge of 0. Methods can differ by half an eV or more on such a carrier, even on one structure.", "The charge 0 is stable by only 0.04 eV, which is within this method's error, so it may not be stable at all.", "The remaining notes are on the crystal's structure and ground state.", "At its size, the gap in r²SCAN is typically 20 to 40% too narrow, by our tests, and can be under half the real one."], "on_the_method": {"known_error": "Twenty donors' levels were 0.13 eV from measured ones on average, but the eight deeper than 0.1 eV were 0.3 off and the worst 1.2."}}, "run_times": {"this_property": ["Our DFT code, r²SCAN single point (28 atoms, 20 k-points): 21 s on 4 vCPUs (AMD EPYC).", "Our DFT code, HSE06 single point (28 atoms, 24 k-points): 3.4 min on 32 vCPUs (AMD EPYC).", "Our DFT code, r²SCAN single point with band energies (28 atoms, 32 k-points, bands at 4 k-points): 24 s on 4 vCPUs (AMD EPYC).", "Our DFT code, r²SCAN DFPT Γ-point phonons, permittivity and Born charges with their ground state (28 atoms, 40 k-points, 176-point k-mesh for the density and further k-points of its own for the field's response): 5.3 min on 16 vCPUs (AMD EPYC).", "pydefect, finite-size charge corrections, 19 runs: 2 to 4 s each on 4 vCPUs (Intel Xeon), summing to 55 s.", "Its runs, timed or not, include those on the perfect crystal, and the semilocal search for the defect's structures."]}}